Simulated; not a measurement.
{"formula": "Sc4C", "space_group": "P-3m1", "property": "optical response and colour of a metal", "method": {"name": "r²SCAN", "program": "dft", "known_error": "In our tests on 21 metals, its reflectance near 633 nm missed the measured one by 4 percentage points in the median, but by 19 to 28 in copper, TiN and AuAl₂, and in an earlier test by 38 in VN."}, "notes": ["The spectrum is that of independent particles, without local fields or spin–orbit coupling. The free electrons' damping isn't calculated, but taken as 0.1 eV. The transitions between bands are smeared by 0.1 eV, and their lifetimes, which would smooth peaks and dips, are left out.", "A reflectance is a flat surface's at normal incidence, and the colour is that of its mirror reflection in daylight. They and ε are means over polarisations. The film is free-standing and has that mean ε, and the sunlight is AM1.5G. The sphere is far smaller than the wavelength, and a value for a range is a mean over photon energy.", "These are the figures of the magnetic order that is given, and can change much with that order. The plasma energy and colour can be far off if the moments are false.", "The lowest plasmon is taken as the first energy at which ε₁ rises through zero with an ε₂ under 2, or under 5 if that zero is sharp. The strongest peak of energy loss can lie far higher.", "The remaining notes are on the crystal's structure and ground state.", "r²SCAN can give a metal moments that are too large, or that the real one lacks, and can choose the wrong order."], "caution": "The crystal's structure or ground state is in some doubt; see the notes after the results.", "structure": {"cell": {"a": 3.283, "c": 11.263}, "sites": [["Sc", "2d", "1/3", "2/3", 0.1095], ["Sc", "2d", "1/3", "2/3", 0.3867], ["C", "1a", 0, 0, 0]], "relaxed_in": "r²SCAN", "starting_structure": "a calculated one from the Alexandria database"}, "values": {"unscreened_plasma_energy_of_free_electrons_eV": 2.23, "least_unscreened_plasma_energy_over_polarisations_eV": 0.54, "polarisation_of_plasmon_and_onset": "across c", "lowest_plasmon_eV": 5.45, "interband_onset_eV": null, "reflectance_percent": {"450 nm": 42, "550 nm": 46, "633 nm": 43, "650 nm": 43}, "permittivity_at_633_nm": {"ε1": 6.2, "ε2": 14}, "interband_ε2": {"0.5 eV": 19, "0.75 eV": 15, "1 eV": 15, "1.25 eV": 14, "1.5 eV": 16, "2 eV": 14, "3 eV": 11, "5 eV": 5.4}, "colour_CIELAB": {"L*": 73, "a*": -4, "b*": 2, "C*": 5}, "sunlight_absorbed_by_an_opaque_piece_percent": 55, "daylight_through_a_10_nm_film_percent": 29, "width_of_hyperbolic_range_eV": 0.05, "absorption_of_a_small_sphere_in_water_um2_per_um3": {"400 to 700 nm": 17, "700 to 1350 nm": 6.0}, "mean_interband_ε2_from_800_to_2500_nm": 15}, "ground_state": {"method": "r²SCAN", "program": "dft", "energy_above_hull_meV_per_atom": 86, "magnetic_order": "ferromagnetic", "kind_of_order_is_decided_in_this_method": false}, "notes_on_the_results": {"notes": ["The free electrons' plasma energy is 2.23 eV (2.7 across c and 0.5 along c). The plasmon is given for light polarised across c, where the crystal conducts best. That polarisation's ε₁ first rises through zero at 0.83 eV, but with an ε₂ of 14 that is too damped to count as a plasmon. The lowest zero that is sharp, or has little loss, is the plasmon at 5.45 eV. By axis, the lowest plasmons are: 5.45 eV (a zero at 0.83 eV is too damped) across c and none under 8 eV along c.", "Up to 8 eV, the mean ε₂ of the transitions between bands has a local peak of 7.5 at 6.4 eV. For light polarised across c, the ε₂ of the transitions between bands is already over 1 at 0.3 eV, the lowest energy that is looked at, so no onset is given. A clear window, in which it stays under 1 just above the plasmon, is looked for only where the plasmon lies under 5 eV.", "At 633 nm, depending on the polarisation, it reflects 44% across c and 41% along c, a contrast of 3 points.", "The absorption of a small sphere of it in water has no strong, clear peak between 0.5 and 5 eV, but rises to 89 μm² per μm³ by 5 eV. The sphere's plasmon needs ε₁ near −3.5 and a small ε₂.", "From 0.3 eV, the lowest energy that is looked at, to 0.35 eV the crystal is hyperbolic: ε₁ is negative for one polarisation and positive for another, and in both larger in size than ε₂. The loss matters least at 0.30 eV, where ε is −61 + 54i across c and 25 + 12i along c. Its upper end is set by the negative ε₁, and just beyond it ε is −38 + 39i across c.", "The remaining notes are on the crystal's structure and ground state.", "The magnetic order is undecided, since the lowest states are too close to rank with confidence."]}, "run_times": {"this_property": ["r²SCAN single point with independent-particle optics (5 atoms, 900 k-points, 51 empty bands, spin-polarised): 17 min on 4 vCPUs (AMD EPYC)."]}}